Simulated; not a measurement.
{"formula": "Bi3InSn2Se8", "space_group": "C2/m", "property": "self-trapping of a carrier as a small polaron", "of": {"carrier": "electron"}, "method": {"name": "r²SCAN+rVV10 supercell at one k-point, searched from several distortions in PBEsol, with the carrier's self-interaction avoided by taking its energy from an orbital of the distorted, neutral cell and its forces from a run with a twentieth of it", "program": "VASP 6.6.1, with our DFT code for the permittivities", "known_error": "In 34 cases in oxides and halides, of which only three were free holes, it agreed with measurement on whether a carrier traps itself."}, "notes": ["A starting distortion around a single atom was calculated for Bi, and for no other element.", "Only a few of the crystal's bonds and sites were distorted, so a trap elsewhere isn't ruled out.", "The values leave out spin–orbit coupling.", "The remaining notes are on the crystal's structure and ground state.", "Without spin–orbit coupling, the gap in r²SCAN+rVV10 of a compound of Pb, Bi or Po can be far wider than the real one, as it is in PbTe and Bi₂Te₃.", "With spin–orbit coupling a gap in r²SCAN+rVV10 is usually too narrow, so it needn't be nearer the real one than the gap without."], "structure": {"cell": {"a": 13.636, "b": 4.123, "c": 15.429, "beta": 114.09}, "sites": [["Bi", "2a", 0, 0, 0], ["Bi", "4i", 0.3495, 0, 0.1396], ["In", "2d", 0, 0.5, 0.5], ["Sn", "4i", 0.2819, 0, 0.6428], ["Se", "4i", 0.0028, 0, 0.1918], ["Se", "4i", 0.1184, 0, 0.4648], ["Se", "4i", 0.3354, 0, 0.9365], ["Se", "4i", 0.3397, 0, 0.3209]], "relaxed_in": "r²SCAN+rVV10", "starting_structure": "a calculated one from the Open Quantum Materials Database"}, "values": {"trapping_energy_eV": 0.0}, "ground_state": {"method": "r²SCAN+rVV10", "program": "our DFT code", "energy_above_hull_meV_per_atom": 8, "magnetic_order": "none"}, "notes_on_the_results": {"notes": ["The supercell has 70 atoms, and its images lie 12.4 Å apart. In that cell, at one mean-value k-point, away from Γ, VASP relaxed four starting distortions with PBEsol, in which none bound the electron, and then the likeliest of them with r²SCAN+rVV10. In r²SCAN+rVV10, at that k-point, the undistorted cell's lowest empty orbital is 54% on Bi, 36% on Se and 6% on Sn, counting only what lies within spheres about the atoms, which would miss much of it if it is s-like.", "No self-trapped electron was found. From the likeliest starting structure it spread too far to count as localised in both functionals, even when the forces that it exerts on the atoms were artificially increased. So the trapping energy is given as 0. A large polaron, wider than the cell, isn't ruled out.", "The remaining notes are on the crystal's structure and ground state.", "Spin–orbit coupling takes the ground state's density of states at the Fermi level from 0.00 to 0.03 per eV per atom."]}, "run_times": {"this_property": ["Our DFT code, r²SCAN single point (14 atoms, 36 k-points): 12 s on 4 vCPUs (AMD EPYC).", "Our DFT code, r²SCAN single point (14 atoms, 135 k-points): 10 s on 16 vCPUs (Intel Xeon).", "Our DFT code, r²SCAN single point with band energies, 3 runs (14 atoms, 80 k-points): from 26 s (bands at 10 k-points) to 75 s (bands at 98 k-points) on 4 vCPUs (Intel Xeon), summing to 2.2 min.", "Our DFT code, r²SCAN single point with band energies, 2 runs (14 atoms, 80 k-points): 10 s (bands at 20 k-points) and 15 s (bands at 10 k-points) on 16 vCPUs (AMD EPYC).", "Our DFT code, r²SCAN DFPT Γ-point phonons, permittivity and Born charges with their ground state (14 atoms, 135 k-points, 270-point k-mesh for the density and further k-points of its own for the field's response): 5.9 min on 16 vCPUs (AMD EPYC)."]}}